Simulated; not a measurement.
{"formula": "LuFe6Sn6", "space_group": "P6/mmm", "property": "magnetic ground state among collinear orders", "method": {"name": "r²SCAN", "program": "dft", "known_error": "On metals of V to Ni other than oxides and halides in our tests, it told rightly whether a magnet has a net moment or is an antiferromagnet in 82 of 96, made strong magnets' net moments 14% too large on average, and gave moments to 13 of 22 that have no magnetic order. Its competing phases and elements may have used one too. Put on one zero, their energies agreed within 0.13 meV per atom in nine of ten, but about one magnetic run in fifty ended in another state."}, "notes": ["The moments are spins alone, and a site's is that within a sphere whose radius is about 0.4 of its atom's shortest bond.", "A label such as Sn3 counts that element's sites, in the structure's order.", "The values with spin–orbit coupling rest on a further run, with no atom moved and the spins started along c. All the others leave it out.", "r²SCAN puts the magnetic metals Cr, Fe and Co too low in energy beside many of their compounds, so one that has been made can seem unstable, most of all where that element is among its competing phases. r²SCAN puts grey tin, the reference for Sn, about 0.1 eV per atom too far below white tin, the metal (against the real difference in Mehl et al., arXiv:2010.07168). So a metal's formation energy can be about 0.1 eV too high for each Sn atom, as our fit to measured intermetallics also finds, with a wide scatter. That changes its energy above the hull only where elemental Sn is a competing phase.", "r²SCAN can give a metal moments that are too large, or that the real one lacks, and can choose the wrong order."], "caution": "Some of these results are doubtful; see the notes after them.", "values": {"magnetic_order": "antiferromagnetic", "kind_of_order_is_decided_in_this_method": true, "net_moment_μB_per_formula_unit": 0.0, "site_moments_μB": {"Fe": [2.71, -2.71], "Sn3": [0.04, -0.04]}, "with_spin_orbit": {"sizes_of_spin_moments_μB": {"Fe": 2.71}}, "without_it_on_the_same_k_points": {"sizes_of_spin_moments_μB": {"Fe": 2.71}}, "list_of_orders": [{"order": "the ground state's order (spins opposed in none of the Fe–Fe pairs at 2.70 Å, all at 4.43 Å and all at 4.54 Å)", "energy_meV_per_magnetic_atom": -7.8}, {"order": "parallel spins", "energy_meV_per_magnetic_atom": 0}, {"order": "spins opposed in none of the Fe–Fe pairs at 2.70 Å, none at 4.43 Å and all at 4.54 Å", "energy_meV_per_magnetic_atom": 1.4}, {"order": "spins opposed in none of the Fe–Fe pairs at 2.70 Å, all at 4.43 Å and none at 4.54 Å", "energy_meV_per_magnetic_atom": 2.0}]}, "structure": {"cell": {"a": 5.395, "c": 8.932}, "sites": [["Lu", "1a", 0, 0, 0], ["Fe", "6i", 0.5, 0, 0.2468], ["Sn", "2c", "1/3", "2/3", 0], ["Sn", "2d", "1/3", "2/3", 0.5], ["Sn", "2e", 0, 0, 0.3347]], "relaxed_in": "r²SCAN", "starting_structure": "a calculated one from the Materials Project"}, "ground_state": {"method": "r²SCAN", "program": "dft", "energy_above_hull_meV_per_atom": 59}, "notes_on_the_results": {"notes": ["By their coarse meshes of k-points, the list's energies can be several meV off.", "Spins are parallel out to 2.70 Å, and opposed in all of the Fe–Fe pairs at 4.41 Å and in all at 4.52 Å. The spins form alternating (001) layers, 4.5 Å apart.", "This is the lowest state found from 15 collinear starts. The list's distances and energies, per Fe, are from rougher runs with fewer k-points, on the structure relaxed from parallel spins. With the two compared states relaxed and with the full k-points, this state lies 8.7 meV per Fe below parallel spins. The list leaves out further states, from +127 up."]}}